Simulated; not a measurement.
{"formula": "Sc4Pt3Zn", "space_group": "R-3m", "property": "electric field gradients and quadrupole couplings", "method": {"name": "r²SCAN", "program": "dft", "known_error": "In our tests on 74 crystals, 83 quadrupole couplings of various elements lay typically 10% from the measured ones, and within 25% four times in five, though small ones can be far off."}, "notes": ["Spin–orbit coupling is left out, which can move the gradients at and beside Pt. In our tests it moved some heavy elements' by next to nothing, and Bi's in Bi₂Se₃ by over half."], "caution": "Some of these results are doubtful; see the notes after them.", "values": {"sites": null}, "structure": {"cell": {"a": 4.652, "c": 22.886}, "sites": [["Sc", "6c", 0, 0, 0.123], ["Sc", "6c", 0, 0, 0.3732], ["Pt", "3a", 0, 0, 0], ["Pt", "6c", 0, 0, 0.2447], ["Zn", "3b", 0, 0, 0.5]], "relaxed_in": "r²SCAN", "starting_structure": "a calculated one from the Alexandria database"}, "ground_state": {"method": "r²SCAN", "program": "dft", "energy_above_hull_meV_per_atom": 8, "magnetic_order": "none"}, "notes_on_the_results": {"notes": ["The gradients are for atoms at rest. Vzz is the tensor's principal value of largest size, in 10²¹ V/m², and η its asymmetry. A site's number counts its element's sites in the structure's order. None is given as a value, since a gradient at Pt didn't settle.", "The gradient at Pt1 didn't settle, since its Vzz of about +0.91 changes by 0.28 on a coarser mesh of k-points.", "At Pt2, Vzz = +2.52 along c (towards a neighbouring Sc) and η = 0.", "By Löwdin's projections, Pt2's d orbitals hold 9.04 electrons, and dxy + dx²−y² − (dxz + dyz)/2 − dz² is 0.00, with z along the axis of Vzz. These counts move charge from anions to cations, so they compare only between sites with like neighbours, and to about 0.03 electron. A positive imbalance makes Vzz more positive, but uneven p orbitals, which aren't counted, often outweigh it.", "Vzz at other sites: Sc1 −1.12, Sc2 +1.10, Zn −1.20.", "At another element's site that isn't called unsure, a coarser mesh of k-points may change the gradient by up to a quarter, or by 0.04 × 10²¹ V/m² where it is small."]}, "run_times": {"this_property": ["r²SCAN single point with electric field gradients (8 atoms, 2,916 k-points, 800 eV cutoff): 34 s on 16 vCPUs (AMD EPYC).", "r²SCAN single point with electric field gradients (8 atoms, 1,372 k-points, 800 eV cutoff): 75 s on 4 vCPUs (AMD EPYC).", "r²SCAN single point (8 atoms, 784 k-points): 25 s on 4 vCPUs (AMD EPYC).", "Together these used 16 vCPU-minutes."]}}